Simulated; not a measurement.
{"formula": "In2O3", "space_group": "R-3c", "property": "point defect", "of": {"defect": "Al on In's site"}, "method": {"name": "r²SCAN supercell at one k-point, searched from several starting structures in PBEsol, relaxed in VASP, given its energies by single points in our DFT code, corrected for its size, and set against HSE06's band edges", "program": "VASP 6.6.1 for the supercells' structures, with our DFT code for their energies, our DFT code for the band edges and the permittivity, and pydefect 0.10.1 for the correction", "known_error": "This sort of defect wasn't checked systematically, but donors' levels deeper than 0.1 eV were 0.4 eV from measured ones on average, and anion vacancies' 0.6 eV, and localised holes were up to 0.8 eV too deep; formation energies were 0.5 eV off for Schottky and Frenkel pairs, nearly all in halides, and a like calculation of neutral oxygen vacancies was 0.8 eV off. All those tests but the oxygen vacancies' had VASP's energies for the supercells, and not our DFT code's. The cells weren't relaxed again in our DFT code, which would usually change the energies only slightly. A capture's relaxation and emission peak are more sensitive to that."}, "notes": ["Charges from +2 to −2 were calculated, in a supercell of 60 atoms whose images lie 9.7 Å apart. There, at one mean-value k-point, away from Γ, VASP relaxed 14 defect structures with PBEsol, and then, with r²SCAN, the best at each charge that the defect held. A relaxation stops, often at its first step in the second functional, once it is predicted to gain under 4 meV more in the first or 8 meV in the second, and that gain is counted. One that runs out of steps may have up to 50 meV left. The size correction (after Kumagai and Oba) uses a static permittivity of 11.1 to 14.0 by axis.", "O₂ is taken as no richer than at 1000 K and 1 bar, and all else is at 0 K.", "An electron that might trap itself beside it wasn't sought. Only the nearest neighbours are listed, so longer bonds may be left out. HSE06 often makes so wide a gap too narrow, by a few tenths of an eV or, in the widest, by over 2 eV, so levels may lie further from one edge or both than is given, and one just inside the true gap may be missed. The edges' error also passes into the formation energies of charged states, and of those with a shallow or localised carrier.", "The remaining notes are on the crystal's structure and ground state.", "The measured crystal that matches it was made under high pressure, and may be only metastable at normal pressure.", "A real form can lie above another if it is made at high pressure or temperature. DFT can also misrank two forms, as r²SCAN puts rutile above anatase, and hcp Co above bcc.", "The gap of an oxide of Zn, Cd, In or tetravalent Sn in r²SCAN is often half the real one."], "caution": "The crystal's structure or ground state is in some doubt; see the notes after the results.", "structure": {"cell": {"a": 5.508, "c": 14.561}, "sites": [["In", "12c", 0, 0, 0.143], ["O", "18e", 0.2966, 0, 0.25]], "relaxed_in": "r²SCAN", "starting_structure": "a measured one from the Crystallography Open Database"}, "values": {"host_band_gap_eV": 2.74, "stable_charges": null, "transition_levels": [{"charges": "+1/0", "above_valence_band_eV": 0.87, "below_conduction_band_eV": 1.87, "kind": "hole localised at the defect"}], "formation_energy_with_fermi_level_at_valence_band_top_eV": {"+2": null, "+1": 0.07, "0": 0.93}, "formation_energy_with_fermi_level_in_mid_gap_eV": 0.93, "growth_for_these_energies": {"favours_the_defect": "most", "chemical_potentials_from_elements_at_0_K_eV": {"Al": -3.83, "In": -0.13}, "in_equilibrium_with": ["solid Al₂O₃ from the Materials Project"]}, "unpaired_electrons": {"+1": 1, "0": 0}, "capture_of_a_carrier": {"charge_before": 1, "captures": "electron", "zero_phonon_line_eV": 1.87, "relaxation_energy_eV": 1.14, "mean_phonon_energy_meV": 49, "huang_rhys_factor": 23.4, "classical_barrier_to_nonradiative_capture_eV": 0.12, "emission_peak_if_radiative_eV": 0.73, "emission_width_at_300_K_eV": 0.65}}, "ground_state": {"method": "r²SCAN", "program": "our DFT code", "energy_above_hull_meV_per_atom": 21, "magnetic_order": "none"}, "notes_on_the_results": {"notes": ["Aligned by the mean electrostatic potential, HSE06's valence-band top lies 0.75 eV below r²SCAN's, and its conduction-band bottom 0.17 eV above r²SCAN's, whose gap is 1.81 eV with the supercell's settings. Unless it is said below, a deep level stays put while those edges move, so its depth changes by that edge's shift.", "The formation energies and levels are from single points in our DFT code with r²SCAN, at the same k-point, on the structures that VASP relaxed: the perfect cell's and the defect's at charges of +2, +1 and 0, and also as the trapped hole distorts it. The elements' energies are our DFT code's too, as the chemical potentials are. The structures, the spins, the orbitals that decide which states count and the relaxation that follows a capture are VASP's. So are r²SCAN's own gap and band edges above, and the energy by which the perfect crystal traps a carrier, which therefore compares only roughly with the energies here.", "At the level (+1/0) the hole is localised on a single O (one with 1 Al and 3 In neighbours). Its energy is taken from the orbital that it empties, in the distorted cell with that orbital filled, since r²SCAN would spread it out, and moves with the valence-band top from r²SCAN to HSE06.", "At a charge of 0, it has 6 O at 1.93 to 2.07 Å, where In had 6 O at 2.13 to 2.26 Å. At a charge of +1 the defect has the localised hole. 64% of its orbital is on one O, with 21% on another O nearby. The first O's bond to Al, of 1.94 Å, shortens by 0.03 Å, and its 3 bonds to In, of 2.16 to 2.38 Å, lengthen by between 0.07 and 0.47 Å. The O moves 0.31 Å relative to those neighbours.", "At a charge of +2 it or the atoms near it can rearrange, but the best such structure that was found didn't come out stable: it has 6 O at 1.80 to 2.20 Å, where In had 6 O at 2.13 to 2.26 Å, and lies 0.4 Å off the site, and 2 O atoms have moved 0.7 to 0.8 Å towards the defect's site.", "At a charge of +1 the defect can capture an electron from the conduction-band bottom, which frees 1.87 eV. The atoms then move, by 3.0 amu^½ Å in mass-weighted distance, and give 1.14 eV to phonons, so the emission peaks at 0.73 eV. Of that relaxation, 0.29 eV is the correction for the cell's size, mostly for the ions' polarisation beyond it. The motion and its forces are only those within the cell. By the forces that set off that motion, the phonons' mean energy is 49 meV, and so the Huang–Rhys factor is 23. That makes the band 0.55 eV wide at half its height in the cold, and 0.65 eV at 300 K. The two states' parabolas cross 0.12 eV up, which is the classical barrier to capture without light. Any error in HSE06's gap passes into these energies. Stiff modes rule the phonons' mean energy, so the Huang–Rhys factor is a lower bound. In our tests in GaN, this method's emission peaks were 0.15 to 0.9 eV too low.", "By this method a hole also traps itself in the perfect crystal, by 0.34 eV, so no more than the rest of its depth binds it to the defect.", "With two or more holes, this defect may have a lower structure than the search found, since the atoms around it can then bond or move in more ways than were tried. So the values that this is likeliest to change aren't given, and the others are for the structures that were found.", "The remaining notes are on the crystal's structure and ground state.", "The crystal lies 21 meV per atom above another structure of this formula, a measured one (COD 2310009) in space group Ia-3."]}, "run_times": {"this_property": ["Our DFT code, r²SCAN single point, 6 runs: from 6 s (10 atoms, 4×4×4 k-mesh) to 87 s (60 atoms, 1 k-point, spin-polarised, charged cell) on 4 vCPUs (Intel Xeon), summing to 4.0 min.", "Our DFT code, HSE06 single point with band energies, 2 runs (10 atoms, 4×4×4 k-mesh, bands at 1 k-point): 9 to 13 s each on 16 vCPUs (AMD EPYC).", "Our DFT code, r²SCAN single point with band energies, 2 runs (10 atoms, 196 k-points): 7 s (bands at 16 k-points) and 11 s (bands at 4 k-points) on 4 vCPUs (Intel Xeon).", "Our DFT code, r²SCAN DFPT Γ-point phonons, permittivity and Born charges with their ground state (10 atoms, 5×5×5 k-mesh, further k-points of its own for the field's response): 52 s on 4 vCPUs (Intel Xeon 6975P-C).", "pydefect, finite-size charge corrections, 21 runs: 2 to 3 s each on 4 vCPUs, summing to 44 s.", "Its runs, timed or not, include those on the perfect crystal, and any on an element, but not those behind its hull of competing phases."]}}